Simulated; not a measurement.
{"formula": "SrLaAuTe2S", "space_group": "Cmcm", "property": "orbital make-up of the electronic states", "method": {"name": "r²SCAN+rVV10, with Löwdin's projections of the states", "program": "our DFT code", "known_error": "In our tests on 61 crystals, our DFT code and VASP agreed within 0.05 eV on a centre and 1 point on a share nine times in ten, but another choice of orbitals often changes a share by 10 to 60% of itself, and typically moves a centre by 0.1 eV, or by 0.3 for an early metal's d and 0.7 for a metal's p."}, "notes": ["Our DFT code projects the states on free atoms' orbitals, made orthogonal by Löwdin's method, and our own script averages over energy, so counts and shares are approximate.", "A shell's centre is the mean energy of the middle 80% of its filled states, over all its element's atoms, and its marks are the means around their 10% and 90% points. Its count includes its share of the bonds, so a formally empty shell has one too.", "Energies are from the valence-band top, and states are counted down to −12 eV, or −17 for La 5d, Te 5s, Te 5p and S 3p. A shell may have gaps between its marks, so its centre is a mean and needn't be a level. Weight in a distant band can pull a mark far out, and the centre too.", "The shares of the highest filled and the lowest empty state are means over any states that are degenerate with them. Those within 0.3 eV can differ, since a flatter band nearby can outweigh that state.", "The rest of the states lies in shells that aren't named, such as most elements' outer s, or in no orbital, as between the atoms. At the lowest empty state it is so large that the named shells are a poor description. Most metals' empty p shells aren't projected on, so their neighbours' counts and shares take in part of that weight.", "The empty d shell of Sr is projected on for the shares, and not for the counts.", "The d shells of Sr and La are wide enough to take in part of the neighbours' states, so their weight in the filled states can be too high.", "The f shell of La is empty in the free atom, so its count is mixed in from other states, and its weight in the filled states depends much on the projection.", "r²SCAN puts the empty f levels of La too low, so their share of the lowest empty states can be too high.", "These states are calculated without spin–orbit coupling, which would split Au 5d and Te 5p.", "The remaining notes are on the crystal's structure and ground state.", "Without spin–orbit coupling, a narrow gap in r²SCAN+rVV10 of a compound of Sb, Te, Hg or Tl can be too wide as well as too narrow.", "With spin–orbit coupling a gap in r²SCAN+rVV10 is usually too narrow, so it needn't be nearer the real one than the gap without."], "structure": {"cell": {"a": 4.384, "b": 14.563, "c": 10.844}, "sites": [["Sr", "4c", 0, 0.2769, 0.25], ["La", "4a", 0, 0, 0], ["Au", "4c", 0, 0.5228, 0.25], ["Te", "8f", 0, 0.346, 0.5662], ["S", "4c", 0, 0.923, 0.25]], "relaxed_in": "r²SCAN+rVV10", "starting_structure": "a calculated one from the Open Quantum Materials Database"}, "values": {"filled_shells": {"La 5d": {"electrons_per_atom": 2.0, "centre_eV": null, "lower_mark_eV": null, "upper_mark_eV": -0.9}, "La 4f": {"electrons_per_atom": 0.2, "centre_eV": -1.49, "lower_mark_eV": -4.2, "upper_mark_eV": -0.4}, "Au 5d": {"electrons_per_atom": 9.7, "centre_eV": -3.98, "lower_mark_eV": -5.0, "upper_mark_eV": -1.7}, "Te 5s": {"electrons_per_atom": 1.8, "centre_eV": -10.68, "lower_mark_eV": -11.1, "upper_mark_eV": -8.4}, "Te 5p": {"electrons_per_atom": 4.8, "centre_eV": -2.11, "lower_mark_eV": -4.4, "upper_mark_eV": -0.6}, "S 3p": {"electrons_per_atom": 4.9, "centre_eV": -3.24, "lower_mark_eV": -5.3, "upper_mark_eV": -1.2}}, "shares_within_0.3_eV_of_the_valence_band_top_percent": {"Te 5p": 61, "Au 5d": 13, "S 3p": 11, "La 4f": 5, "La 5d": 4, "Sr 4d": 2, "the rest": 4}, "shares_within_0.3_eV_of_the_conduction_band_bottom_percent": {"La 5d": 33, "Sr 4d": 13, "Te 5p": 9, "S 3p": 6, "La 4f": 6, "Au 5d": 3, "Te 5s": 1, "the rest": 29}, "shares_of_the_highest_filled_state_percent": {"Te 5p": 62, "Au 5d": 13, "S 3p": 13, "La 4f": 8, "the rest": 4}, "shares_of_the_lowest_empty_state_percent": {"Sr 4d": 17, "La 4f": 14, "Te 5p": 7, "S 3p": 7, "Au 5d": 2, "the rest": 53}}, "ground_state": {"method": "r²SCAN+rVV10", "program": "our DFT code", "energy_above_hull_meV_per_atom": 98, "magnetic_order": "none"}, "notes_on_the_results": {"notes": ["Part of La 5d lies far down, among the s bands, which pull its lower mark down to −9.8 eV, and can pull its centre too, which comes out at −3.17 eV, so neither is given as a value."]}, "run_times": {"this_property": ["Our DFT code, r²SCAN+rVV10 single point with density of states, 2 runs (12 atoms, 108 k-points, 845-point k-mesh for the density of states): 22 to 39 s each on 16 vCPUs (AMD EPYC).", "Of these, the runs added for the analysis of the shells (methods run: r²SCAN+rVV10) used 10 vCPU-minutes.", "Of these, the runs added for the analysis of the band edges (methods run: r²SCAN+rVV10) used 5.9 vCPU-minutes.", "A calculation may also rest on runs that weren't added for it."]}}